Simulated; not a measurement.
{"formula": "Sr2ZnSn3", "space_group": "Cm", "property": "Mössbauer parameters", "of": {"nucleus": "119Sn"}, "method": {"name": "r²SCAN", "program": "dft", "known_error": "In our tests its isomer shifts missed 27 measured ones by 0.12 mm/s on average, and its splittings were typically a quarter off, and too large for tin(II)."}, "notes": ["The parameters are for atoms at rest. Velocities are for the γ ray of 23.87 keV. The splitting has the sign of eQVzz, for the excited level's tabulated quadrupole moment Q of −132 mb (Stone, IAEA, INDC(NDS)-0833, 2021). A site's number counts its element's sites in the structure's order.", "The isomer shift is against CaSnO₃ or SnO₂, from the density at the nucleus by a straight line that is fitted to the measured shifts of 27 sites. How well it ranks similar crystals hasn't been tested.", "Spin–orbit coupling is left out, which can move the gradients at and beside Sn. In our tests it moved some heavy elements' by next to nothing, and Bi's in Bi₂Se₃ by over half.", "Where the asymmetry is near 1, the signs and Vzz's axis say little."], "caution": "The crystal's structure or ground state is in some doubt; see the notes after the results.", "values": {"sites": {"Sn1": {"isomer_shift_mm_per_s": 2.01, "quadrupole_splitting_mm_per_s": 1.16, "Vzz_1e21_V_per_m2": -12.5, "asymmetry": 0.87, "Vzz_axis": "at 54° to its shortest bond (to Zn)"}, "Sn2": {"isomer_shift_mm_per_s": 1.88, "quadrupole_splitting_mm_per_s": -1.18, "Vzz_1e21_V_per_m2": 14.2, "asymmetry": 0.02, "Vzz_axis": "towards a neighbouring Sn"}, "Sn3": {"isomer_shift_mm_per_s": 2.08, "quadrupole_splitting_mm_per_s": 0.8, "Vzz_1e21_V_per_m2": -9.6, "asymmetry": 0.18, "Vzz_axis": "at 75° to its shortest bond (to Sn)"}}, "mean_isomer_shift_mm_per_s": 1.99}, "structure": {"cell": {"a": 12.696, "b": 4.645, "c": 8.009, "beta": 129.12}, "sites": [["Sr", "2a", 0, 0, 0], ["Sr", "2a", 0.4886, 0, 0.4774], ["Zn", "2a", 0.2223, 0, 0.5418], ["Sn", "2a", 0.2787, 0, 0.9189], ["Sn", "2a", 0.7653, 0, 0.4418], ["Sn", "2a", 0.6946, 0, 0.0211]], "relaxed_in": "r²SCAN", "starting_structure": "a calculated one from the Alexandria database"}, "ground_state": {"method": "r²SCAN", "program": "dft", "energy_above_hull_meV_per_atom": 50, "magnetic_order": "none"}, "notes_on_the_results": {"notes": ["By Löwdin's projections, Sn1's valence shell holds 1.39 s and 3.07 p electrons, of which the p orbital along the axis of Vzz holds 1.20 electrons, and the two across it 0.93 each on average; Sn2's valence shell holds 1.44 s and 3.35 p electrons, of which the p orbital along the axis of Vzz holds 0.91 electrons, and the two across it 1.22 each on average; Sn3's valence shell holds 1.34 s and 2.80 p electrons, of which the p orbital along the axis of Vzz holds 1.07 electrons, and the two across it 0.86 each on average. These counts move charge from anions to cations, so they compare only between sites with like neighbours, and to about 0.03 electron. In our tests such counts followed large changes of a gradient, but not always those of about 10%. In a few test crystals an s electron was worth about +3.6 mm/s of shift, and a p electron −0.4.", "The remaining notes are on the crystal's structure and ground state.", "The crystal's relaxation moved far from the starting structure."]}, "run_times": {"this_property": ["r²SCAN single point with electric field gradients, 2 runs (6 atoms): 26 s (1,080 k-points) and 78 s (2,268 k-points) on 16 vCPUs (Intel Xeon).", "r²SCAN single point (6 atoms, 480 k-points): 66 s on 4 vCPUs (Intel Xeon).", "Together these used 32 vCPU-minutes."]}}